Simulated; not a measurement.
{"formula": "SrPuN2", "space_group": "P6_3/mmc", "property": "effective masses", "method": {"name": "r²SCAN without spin–orbit coupling or phonons, as the bare bands' conductivity masses, averaged over each edge's carriers at 300 K", "program": "The DFT code and BoltzTraP2 26.3.1", "known_error": "We have no test on magnets or on f bands, whose masses depend strongly on the functional."}, "notes": ["A carrier's mass is the harmonic mean over directions.", "The distance to the next band is the least at one k-point, among the states within 0.1 eV of the edge.", "A density-of-states mass is that of one band with both spins which would hold as many carriers.", "The moments are held in their order, which a real crystal may have lost at 300 K. Another order, even of nearly the same energy, can halve or double a heavy mass.", "In reality an actinide's 5f bands are much changed by spin–orbit coupling and by correlation, which are left out, so the figures for any edge that is made of them are only a rough guide.", "The remaining notes are on the crystal's structure and ground state.", "A partly filled 5f shell has several states in r²SCAN, and a calculation can end in one that is up to 0.1 eV per atom above the lowest, with another gap and another ranking of the magnetic orders.", "r²SCAN puts the filled 5f levels of plutonium too high and the empty ones too low, so the real gap may be much wider than r²SCAN's.", "With spin–orbit coupling a gap in r²SCAN is usually too narrow, so it needn't be nearer the real one than the gap without.", "r²SCAN can choose the wrong magnetic order, or give one to a crystal that really has none."], "caution": "Some of these results are doubtful; see the notes after them.", "values": {"electron_mass_mₑ": 1.7, "electron_masses_by_direction_mₑ": {"in the ab plane": 2.4, "along c": 1.1}, "electron_density_of_states_mass_mₑ": 2.4, "effective_density_of_conduction_states_at_300_K_per_cm3": 9e+19, "conduction_bottom_at": "M", "distance_to_the_next_conduction_band_of_its_spin_eV": 0.05, "distance_to_the_conduction_bottom_of_the_other_spin_eV": 0.49, "hole_mass_mₑ": 1.3, "hole_masses_by_direction_mₑ": {"in the ab plane": 2.3, "along c": 0.71}, "hole_density_of_states_mass_mₑ": 1.9, "effective_density_of_valence_states_at_300_K_per_cm3": 6.8e+19, "valence_top_at": "M", "distance_to_the_next_valence_band_of_its_spin_eV": 0.26, "distance_to_the_valence_top_of_the_other_spin_eV": 1.03}, "structure": {"cell": {"a": 3.578, "c": 11.875}, "sites": [["Sr", "2c", "1/3", "2/3", 0.25], ["Pu", "2a", 0, 0, 0], ["N", "4f", "1/3", "2/3", 0.6]], "relaxed_in": "r²SCAN", "starting_structure": "a calculated one from the Alexandria database"}, "ground_state": {"method": "r²SCAN", "program": "dft", "energy_above_hull_meV_per_atom": 8, "magnetic_order": "ferromagnetic"}, "notes_on_the_results": {"notes": ["Spin–orbit coupling, which is left out, takes much of r²SCAN's gap, so the real masses may be far from these, and even several times lighter.", "The gap of these bands, 0.40 eV, is well under HSE06's, 1.19, so their edges may be other states than the real ones, or have other shapes.", "The remaining notes are on the crystal's structure and ground state.", "The crystal lies 8 meV per atom above another structure of this formula, one built by analogy with a form of SrCeN₂, in space group R-3m.", "The ground state's moments on plutonium are the spins alone, without the orbital moments that spin–orbit coupling brings. The real moments on plutonium, and their order, may be quite different, or they may vanish.", "The gap depends on the magnetic order: on the k-points of the final runs in r²SCAN, an order with opposed spins at +4.3 meV per Pu has a gap about 0.3 eV wider than the given order's."]}, "run_times": {"this_property": ["r²SCAN single point with band energies (8 atoms, 484 k-points, bands at 57 k-points, spin-polarised): 71 s on 4 vCPUs (Intel Xeon).", "r²SCAN single point with band energies, 4 runs (8 atoms, 484 k-points, spin-polarised): from 29 s (bands at 320 k-points) to 69 s (bands at 136 k-points) on 16 vCPUs (Intel Xeon), summing to 2.6 min.", "BoltzTraP2, band interpolation and Boltzmann transport (8 atoms, 10 bands, 293 irreducible k-points): 13 s on 4 vCPUs (AMD EPYC).", "Together these used 48 vCPU-minutes."]}}